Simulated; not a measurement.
{"formula": "Ni2HfSe3", "space_group": "P2_1/m", "property": "Bader charges", "method": {"name": "r²SCAN+rVV10, with Bader's analysis of the density", "program": "our DFT code", "known_error": "In our tests on over 100 crystals, our DFT code's and VASP's mean charges of an element differed by 0.01 e in the median, and by about 0.3 e at most, in perchlorates, where our DFT code's match a calculation with all the electrons."}, "notes": ["Sites are numbered by element in the order of the structure's list, and are given only where an element's atoms differ by 0.05 e or more.", "A Bader charge is not an oxidation state: in a salt it's usually smaller, and in an alloy it also counts how the atoms share the space.", "Our own script averages the atoms' charges, and gives any maximum of the density on a bond between two like atoms of a non-metal or metalloid to those atoms.", "Electrons between the atoms, as in an electride, count as an atom's unless the density has a maximum there.", "The values leave out spin–orbit coupling.", "The remaining notes are on the crystal's structure and ground state.", "Without a U, r²SCAN+rVV10 can turn an insulating sulfide or selenide with moments into a metal, as r²SCAN did GaV₄S₈ in our tests, though most such metals had no gap in HSE06 either.", "r²SCAN+rVV10 can give a metal moments that are too large, or that the real one lacks, and can choose the wrong order."], "caution": "The crystal's structure or ground state is in some doubt; see the notes after the results.", "structure": {"cell": {"a": 6.876, "b": 3.691, "c": 9.844, "beta": 102.59}, "sites": [["Ni", "2e", 0.0553, 0.25, 0.4313], ["Ni", "2e", 0.5797, 0.25, 0.0818], ["Hf", "2e", 0.2259, 0.25, 0.7004], ["Se", "2e", 0.588, 0.25, 0.8389], ["Se", "2e", 0.7294, 0.25, 0.5024], ["Se", "2e", 0.9411, 0.25, 0.1748]], "relaxed_in": "r²SCAN+rVV10", "starting_structure": "a calculated one from the Alexandria database"}, "values": {"mean_charges_e": {"Ni": 0.15, "Hf": 1.88, "Se": -0.72}, "charges_of_unlike_sites_e": {"Ni1": 0.03, "Ni2": 0.27, "Se1": -0.65, "Se2": -0.71, "Se3": -0.81}, "mean_basin_volumes_Å3": {"Ni": 12.5, "Hf": 13.1, "Se": 27.9}}, "ground_state": {"method": "r²SCAN+rVV10", "program": "our DFT code", "energy_above_hull_meV_per_atom": 112, "magnetic_order": "antiferromagnetic", "kind_of_order_is_decided_in_this_method": false}, "notes_on_the_results": {"notes": ["The remaining notes are on the crystal's structure and ground state.", "The magnetic order is undecided, since the lowest states are too close to rank with confidence."]}, "run_times": {"this_property": ["Our DFT code, r²SCAN+rVV10 single point with Bader charges (24 atoms, 240 k-points, spin-polarised): 2.4 min on 16 vCPUs (AMD EPYC)."]}}